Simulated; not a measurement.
{"formula": "LaPtAl", "space_group": "Pbcm", "property": "electric field gradients and quadrupole couplings", "method": {"name": "r²SCAN", "program": "dft", "known_error": "These runs use's own PAW data, which differ from the ground state's."}, "notes": ["The gradients are for atoms at rest. Vzz is the tensor's principal value of largest size. A coupling is the size of eQVzz/h, for the isotope's tabulated quadrupole moment Q (Stone, IAEA, INDC(NDS)-0833, 2021).", "Spin–orbit coupling is left out, which can move the gradients at and beside Pt. In our tests it moved some heavy elements' by next to nothing, and Bi's in Bi₂Se₃ by over half.", "We haven't compared a gradient at Pt with measurement, so the known error doesn't cover it."], "caution": "Some of these results are doubtful; see the notes after them.", "values": {"sites": {"La": {"Vzz_1e21_V_per_m2": -13.0, "asymmetry": 0.03, "isotope": "139La", "quadrupole_coupling_size_MHz": 64.7, "highest_NQR_line_MHz": 13.9}, "Pt": {"Vzz_1e21_V_per_m2": -11.4, "asymmetry": 0.4, "Vzz_axis": "at 35° to its shortest bond (to Al)"}, "Al": {"Vzz_1e21_V_per_m2": -2.36, "asymmetry": 0.07, "isotope": "27Al", "quadrupole_coupling_size_MHz": 8.37, "highest_NQR_line_MHz": 2.51}}}, "structure": {"cell": {"a": 6.045, "b": 7.791, "c": 5.648}, "sites": [["La", "4d", 0.1414, 0.0931, 0.25], ["Pt", "4d", 0.3523, 0.4685, 0.25], ["Al", "4c", 0.5922, 0.25, 0]], "relaxed_in": "r²SCAN", "starting_structure": "a calculated one from the Alexandria database"}, "ground_state": {"method": "r²SCAN", "program": "dft", "energy_above_hull_meV_per_atom": 54, "magnetic_order": "none"}, "notes_on_the_results": {"notes": ["By Löwdin's projections in the DFT code, Pt's d orbitals hold 8.96 electrons, and dxy + dx²−y² − (dxz + dyz)/2 − dz² is +0.06, with z along the axis of Vzz. These counts move charge from anions to cations, so they compare only between sites with like neighbours, and to about 0.03 electron. A positive imbalance makes Vzz more positive, but uneven p orbitals, which aren't counted, often outweigh it.", "The gradient at Pt is what is left of large parts that cancel.", "At La and Al, a coarser mesh of k-points may change the gradient by up to a quarter, or by 0.04 × 10²¹ V/m² where it is small.", "The remaining notes are on the crystal's structure and ground state.", "The crystal lies 54 meV per atom above another structure of this formula, one from the Materials Project in space group Pnma."]}, "run_times": {"this_property": ["r²SCAN single point with electric field gradients (12 atoms, 720 k-points): 54 s on 4 vCPUs (Intel Xeon).", "r²SCAN single point with electric field gradients on a coarser k-mesh as a check (12 atoms, 350 k-points): 55 s on 4 vCPUs (Intel Xeon).", "r²SCAN single point (12 atoms, 350 k-points): 18 s on 16 vCPUs (Intel Xeon).", "Together these used 12 vCPU-minutes."]}}